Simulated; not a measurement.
{"step": "Mo(N(CH3)2)(NH)* → Mo(N(CH3)2)N* + H*", "face": "β-Mo₂N(001)", "about": "Part of a network of reactions for the thermal atomic layer deposition of Mo2N on itself. The slab was cut from the crystal at rev-vdW-DF2's lattice (a = 4.244, c = 7.987 Å), and is 10.3 Å thick, with its lowest 67% of atoms held and Mo and N outermost. In rev-vdW-DF2 it had the lowest surface energy of 12 endings with the film's own formula, of 8 low-index faces that aren't polar, each in its smallest cell. In rev-vdW-DF2's tests of this slab with Cl, CO and an adatom, a finer k-mesh than the energies' moved an energy of adsorption by up to 0.03 eV (1.3%), a wider cell (where the site was the same) by 0.01 eV (0.4%), and more held layers by 0.01 eV (0.6%), where the percentages are of those energies' mean size. In rev-vdW-DF2 3.5% of the bulk crystal's phonon modes are imaginary, down to 125i cm⁻¹, so it may distort, though this slab didn't. By that functional's static energies this ending would take up more N wherever the film is stable, so a lone fragment here binds to a face that would probably be partly covered. Vibrations are taken on a rigid slab, so by the reduced mass the stretch of a bond to one of its N, other than H's, can be a quarter or more too low. The film is taken to be this form of the crystal, though it may grow in another, or be amorphous.", "method": "Plane-wave PAW DFT in our DFT code. rev-vdW-DF2 made the structures and vibrations, from starts that learned potentials proposed, and r²SCAN+rVV10, optB88-vdW and RPBE are single points on those structures. optB88-vdW is close kin to rev-vdW-DF2, so their agreement shows little, and RPBE has no dispersion, so it binds large fragments too weakly. A star marks what is adsorbed. Each fragment is alone in its cell on a clean face, where a film that grows is crowded and rough. Energies are electronic, with no zero-point energy unless they say so. The slab is Mo72N36, with its lowest 72 atoms held, in a cell of 1.08 nm² by 30 Å, with a dipole correction. Its k-mesh is 2×2 shifted for structures and 3×3 shifted for energies, which are extrapolated from a Gaussian smearing of 0.2 eV. Each energy had a search for lower electronic states. rev-vdW-DF2's also tested for a magnet, and the other methods have spin only where it found one. Wavenumbers are with the slab held still, so by the reduced mass the stretch of a bond to one of its atoms is too low, by up to about half where that atom is much the lighter. Reactants and products are each at their lowest found, and apart, from runs that aren't among those timed here. Atoms count as bonded within 1.22 times the sum of their covalent radii plus 0.1 Å, and hollows of different stacking aren't told apart.", "search": "The learned potential PET-MAD began 18 scans and 40 guesses with the bonds half made, and refined the lowest, which it also tried at 24 other places. Another learned potential climbed from 32 copies of the lowest tops. DFT tried 4 of the lowest paths, and a lower one may exist. Moves between sites and conformers are taken to be faster than the step. One calculator jumped between all these structures, which is the likely cause of any warning on its trajectory's energy.", "known_errors": ["Against 15 barriers of small molecules on Ru, Rh, Ir and NiAl, derived from measurements (three are those of functionals that match molecular beams, one of them RPBE), the mean absolute error was 0.41 eV (46% of the mean size) in rev-vdW-DF2, 0.50 (55%) in r²SCAN+rVV10, 0.35 (39%) in optB88-vdW and 0.16 (18%) in RPBE. On average rev-vdW-DF2 put the 7 from the gas 0.56 eV (77%) too low, the 5 splittings on the surface 0.29 eV (31%) too low and the 3 recombinations 0.28 eV (22%) too high. In rev-vdW-DF2, 29 differences between them of over 0.2 eV (0.87 on average) were 58% off, and 86% had the right sign. So rev-vdW-DF2 missed our pass mark (0.2 eV and 25%, with differences under 50% off and 85% right in sign). RPBE met it. Trends between faces are barely tested. No measured case had a halogen, a precursor or a large ligand, or was on Mo or a silicide.", "In all 26 whole reactions that were checked against tabulated enthalpies (of metal halides, carbonyls and RuO₄), all four methods put the way from the gaseous precursor to the film too far uphill, by a mean 1.6 to 1.9 eV a molecule (47% to 57% of the mean size). Their spread doesn't show this error, and how it's shared among the steps is unknown.", "A random 162 steps were searched again on PET-MAD alone, about three times as hard and from another seed. In rev-vdW-DF2 its top was over 0.1 eV lower (about 14% of a typical barrier) in 24, and that much higher in 11. Only 10 of the lower ones were converged saddles that lead to the products, and those were at most 0.5 eV lower.", "As a test of the program alone, VASP made r²SCAN+rVV10 single points on the same structures for 1099 steps of smaller fragments without spin. Its barriers differed from our DFT code's by a mean 0.004 eV (0.6% of their mean size), and by at most 0.03."], "outcome": "The top is a saddle that was converged on DFT's forces, with a negative curvature along its mode. DFT relaxations from its two sides gave the structures before and after it. Those could stop at 0.05 eV/Å, so either may be a shelf and no true minimum.", "top_above_the_reactants_eV": {"rev-vdW-DF2": 1.24, "r²SCAN+rVV10": 1.29, "optB88-vdW": 1.28, "RPBE": 1.22, "range": "0.07 eV, 6% of their mean size (0.05 eV without RPBE)"}, "reaction_energy_eV": {"rev-vdW-DF2": 0.17, "r²SCAN+rVV10": 0.18, "optB88-vdW": 0.21, "RPBE": 0.18, "range": "0.04 eV, 22% of their mean size (0.04 eV without RPBE)", "signs": "agree"}, "rates": {"about": "By transition-state theory, at kT/h over the highest in free energy of the top and the two sides, with no tunnelling, diffusion or count of equivalent paths. Where two fragments meet, a constant is per site, and is to be multiplied by both coverages. The adsorbate's atoms vibrate harmonically on a rigid slab, with imaginary modes and those under 50 cm⁻¹ raised to that, which understates the entropy of what is loosely bound.", "°C": [200, 300, 400], "forward": {"rev-vdW-DF2_zero_point_change_to_the_top_eV": -0.16, "rev-vdW-DF2_prefactor_over_the_top_at_300_°C_per_s": "8.8e+12", "log10_rate_constant_per_s": {"rev-vdW-DF2": [1.4, 3.4, 4.9], "r²SCAN+rVV10": [0.8, 3.0, 4.5], "optB88-vdW": [1.0, 3.1, 4.6], "RPBE": [1.6, 3.6, 5.0], "range": [0.8, 0.6, 0.5], "range_without_RPBE": [0.6, 0.4, 0.4]}}, "backward": {"rev-vdW-DF2_zero_point_change_to_the_top_eV": 0.0, "rev-vdW-DF2_prefactor_over_the_top_at_300_°C_per_s": "9.1e+12", "log10_rate_constant_per_s": {"rev-vdW-DF2": [1.6, 3.6, 5.0], "r²SCAN+rVV10": [1.1, 3.2, 4.7], "optB88-vdW": [1.6, 3.6, 5.0], "RPBE": [1.8, 3.8, 5.2], "range": [0.7, 0.6, 0.5], "range_without_RPBE": [0.5, 0.4, 0.3]}}}, "in_rev-vdW-DF2": {"apart": {"Mo(N(CH3)2)(NH)*": "Mo to 4 Mo; N to 1 Mo (×2)", "Mo(N(CH3)2)N*": "Mo to 4 Mo; N to 1 Mo (×2)", "H*": "H to 4 Mo"}, "along_the_path": {"before": {"eV_against_the_top_on_the_structures_mesh": -1.24, "parting_N11–H12_Å": 1.02, "bonded": "Mo to 4 Mo; N to 1 Mo (×2)"}, "top": {"eV_against_the_top_on_the_structures_mesh": 0.0, "parting_N11–H12_Å": 1.5, "bonded": "Mo to 4 Mo; N to 1 Mo (×2); H to 1 Mo"}, "after": {"eV_against_the_top_on_the_structures_mesh": -1.04, "parting_N11–H12_Å": 3.02, "bonded": "Mo to 4 Mo; N to 1 Mo (×2); H to 4 Mo"}}, "at_the_top": {"bonds_to_the_slab_Å": {"Mo1–Mo(s)": [2.64, 2.65, 2.72, 2.81], "N6–Mo(s)": [2.27], "N11–Mo(s)": [2.06], "H12–Mo(s)": [1.85]}, "own_bonds_Å": {"Mo1–N6": 2.17, "C2–N6": 1.47, "N6–C7": 1.47, "Mo1–N11": 1.81}, "bader_charge_e": -0.75, "bader_charges_e": {"Mo1": 0.81, "C2": 0.3, "N6": -1.11, "C7": 0.3, "N11": -1.01}, "work_function_eV": {"clean": 4.15, "with_it": 3.96}, "d_band_centre_of_the_bonded_atoms_when_clean_eV": -0.3, "largest_move_of_a_slab_atom_Å": 0.16, "wavenumbers_cm-1": "1325i 90 105 109 118 152 190 229 251 264 289 297 416 418 506 531 748 898 1007 1055 1099 1110 1193 1371 1395 1416 1418 1427 1434 1441 2825 2830 2918 2920 3022 3030", "structure_Å": "Mo1 0.00 0.00 1.51; C2 2.72 1.06 2.73; H3 2.54 0.97 3.82; H4 3.53 1.80 2.59; H5 3.06 0.09 2.35; N6 1.49 1.49 2.04; C7 1.01 2.71 2.72; H8 0.03 3.02 2.35; H9 1.73 3.55 2.57; H10 0.94 2.53 3.81; N11 -1.22 -1.30 1.81; H12 -1.89 -2.52 1.25; Mo(s) 1.56 1.57 -0.22; Mo(s) -1.49 -1.48 -0.22; Mo(s) -1.39 1.46 -0.22; Mo(s) 1.46 -1.35 -0.23"}}, "run_times": ["a search for a fragment's poses with the learned potential PET-MAD (120 atoms): 1,111 s on 16 vCPUs (AMD EPYC).", "a search for a step's saddles with the learned potential PET-MAD (120 atoms): 868 s on 16 vCPUs (Intel Xeon).", "rev-vdW-DF2 search for a saddle and its ends in our DFT code, with the learned potential PET-MAD choosing the steps, 2 runs (120 atoms): 1,449 to 3,024 s each on 16 vCPUs (AMD EPYC, Intel Xeon).", "rev-vdW-DF2 relaxation of a slab in our DFT code (108 atoms): 56 s on 16 vCPUs (AMD EPYC).", "rev-vdW-DF2 single point on a slab in our DFT code, with a search for lower electronic states, 3 runs (108 to 120 atoms): 44 to 775 s each on 16 vCPUs (AMD EPYC, Intel Xeon).", "r²SCAN+rVV10 single point on a slab in our DFT code, with a search for lower electronic states, 2 runs (108 to 120 atoms): 206 to 319 s each on 16 vCPUs (AMD EPYC).", "optB88-vdW single point on a slab in our DFT code, with a search for lower electronic states, 2 runs (108 to 120 atoms): 107 to 180 s each on 16 vCPUs (Intel Xeon).", "RPBE single point on a slab in our DFT code, with a search for lower electronic states, 2 runs (108 to 120 atoms): 61 to 74 s each on 16 vCPUs (AMD EPYC).", "searches for saddles and their ends with a learned potential, and not DFT (120 atoms): 26 s on one shared H100.", "rev-vdW-DF2 force constants of an adsorbate by finite differences in our DFT code, 2 runs (120 atoms): 952 to 978 s each on 16 vCPUs (AMD EPYC)."]}